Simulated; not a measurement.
{"formula": "Sr3Zn3Bi", "space_group": "P6_3/m", "property": "orbital make-up of the electronic states", "method": {"name": "r²SCAN, with Löwdin's projections of the states", "program": "our DFT code", "known_error": "In our tests on 61 crystals, our DFT code and VASP agreed within 0.05 eV on a centre and 1 point on a share nine times in ten, but another choice of orbitals often changes a share by 10 to 60% of itself, and typically moves a centre by 0.1 eV, or by 0.3 for an early metal's d and 0.7 for a metal's p."}, "notes": ["Our DFT code projects the states on free atoms' orbitals, made orthogonal by Löwdin's method, and our own script averages over energy, so counts and shares are approximate.", "A shell's centre is the mean energy of the middle 80% of its filled states, over all its element's atoms, and its marks are the means around their 10% and 90% points. Its count includes its share of the bonds, so a formally empty shell has one too.", "In our tests against measurement (in arXiv:1505.05245 and arXiv:2007.11150), r²SCAN put the d states of Zn and Cd 1.6 to 3.2 eV too high.", "Energies are from the Fermi level, and states are counted down to −17 eV. A shell may have gaps between its marks, so its centre is a mean and needn't be a level. Weight in a distant band can pull a mark far out, and the centre too.", "Densities of states are of both spins, and are converged to about 5%, except beside narrow peaks and in dips. Those at the Fermi level are averaged over about 0.1 eV, so beside a steep edge they take in its tail.", "The empty d shell of Sr is projected on for the shares, and not for the counts.", "The d shell of Sr is wide enough to take in part of the neighbours' states, so its weight at the Fermi level can be too high.", "These states are calculated without spin–orbit coupling, which would split Bi 6p."], "caution": "Some of these results are doubtful; see the notes after them.", "structure": {"cell": {"a": 10.463, "c": 4.561}, "sites": [["Sr", "6h", 0.4094, 0.1076, 0.25], ["Zn", "6h", 0.0341, 0.8752, 0.25], ["Bi", "2c", "1/3", "2/3", 0.25]], "relaxed_in": "r²SCAN", "starting_structure": "a calculated one from the Alexandria database"}, "values": {"filled_shells": {"Zn 3d": {"electrons_per_atom": 10.0, "centre_eV": -7.47, "lower_mark_eV": -8.0, "upper_mark_eV": -7.1}, "Bi 6s": {"electrons_per_atom": 1.9, "centre_eV": -10.48, "lower_mark_eV": -10.6, "upper_mark_eV": -9.7}, "Bi 6p": {"electrons_per_atom": 4.9, "centre_eV": -1.9, "lower_mark_eV": -2.7, "upper_mark_eV": -0.8}}, "states_at_the_fermi_level_per_eV_per_atom": 0.39, "mean_states_per_eV_per_atom_in_ranges_from_the_fermi_level": {"−1.5 to 0 eV": 0.4, "−0.3 to 0 eV": 0.35, "0 to 0.3 eV": 0.54, "0 to 1.5 eV": 0.64}, "shares_at_the_fermi_level_percent": {"Sr 4d": 53, "Bi 6p": 3, "Zn 3d": 1, "Bi 6s": 1, "the rest": 43}, "states_at_the_fermi_level_per_eV_per_atom_of_its_element": {"Sr 4d": 0.49, "Zn 3d": 0.006, "Bi 6s": 0.015, "Bi 6p": 0.076}}, "ground_state": {"method": "r²SCAN", "program": "our DFT code", "energy_above_hull_meV_per_atom": 79, "magnetic_order": "none"}, "notes_on_the_results": {"notes": ["Within 1.5 eV of the Fermi level the density of states, per eV and atom and averaged over about 0.1 eV, is highest (1.19) at +1.10 eV. Within 1.5 eV of the Fermi level it is lowest (0.21) at −1.10 eV.", "The rest of the states lies in shells that aren't named, such as most elements' outer s, or in no orbital, as between the atoms. At the Fermi level it is so large that the named shells are a poor description. Most metals' empty p shells aren't projected on, so their neighbours' counts and shares take in part of that weight."]}, "run_times": {"this_property": ["Our DFT code, r²SCAN single point with density of states, 2 runs (14 atoms, 128 k-points, 960-point k-mesh for the density of states): 22 to 32 s each on 16 vCPUs.", "Of these, the runs added for the analysis of the shells (methods run: r²SCAN) used 8.5 vCPU-minutes.", "Of these, the runs added for the analysis of the Fermi level (methods run: r²SCAN) used 5.9 vCPU-minutes.", "A calculation may also rest on runs that weren't added for it."]}}